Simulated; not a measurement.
{"formula": "CaMg2CuAu4", "space_group": "R-3m", "property": "orbital make-up of the electronic states", "method": {"name": "r²SCAN, with Löwdin's projections of the states", "program": "our DFT code", "known_error": "In our tests on 61 crystals, our DFT code and VASP agreed within 0.05 eV on a centre and 1 point on a share nine times in ten, but another choice of orbitals often changes a share by 10 to 60% of itself, and typically moves a centre by 0.1 eV, or by 0.3 for an early metal's d and 0.7 for a metal's p."}, "notes": ["Our DFT code projects the states on free atoms' orbitals, made orthogonal by Löwdin's method, and our own script averages over energy, so counts and shares are approximate.", "A shell's centre is the mean energy of the middle 80% of its filled states, over all its element's atoms, and its marks are the means around their 10% and 90% points. Its count includes its share of the bonds, so a formally empty shell has one too.", "Energies are from the Fermi level, and states are counted down to −12 eV. A shell may have gaps between its marks, so its centre is a mean and needn't be a level. Weight in a distant band can pull a mark far out, and the centre too.", "Densities of states are of both spins, and are converged to about 5%, except beside narrow peaks and in dips. Those at the Fermi level are averaged over about 0.1 eV, so beside a steep edge they take in its tail.", "The empty d shell of Ca is projected on for the shares, and not for the counts.", "The d shell of Ca is wide enough to take in part of the neighbours' states, so its weight at the Fermi level can be too high.", "These states are calculated without spin–orbit coupling, which would split Au 5d."], "caution": "Some of these results are doubtful; see the notes after them.", "values": {"filled_shells": {"Cu 3d": {"electrons_per_atom": 9.8, "centre_eV": -2.5, "lower_mark_eV": -4.4, "upper_mark_eV": -1.8}, "Au 5d": {"electrons_per_atom": 9.8, "centre_eV": -4.87, "lower_mark_eV": -6.0, "upper_mark_eV": -3.5}}, "states_at_the_fermi_level_per_eV_per_atom": 0.29, "mean_states_per_eV_per_atom_in_ranges_from_the_fermi_level": {"−1.5 to 0 eV": 0.33, "−0.3 to 0 eV": 0.3, "0 to 0.3 eV": 0.32, "0 to 1.5 eV": 0.32}, "shares_at_the_fermi_level_percent": {"Ca 3d": 15, "Au 5d": 7, "Cu 3d": 3, "the rest": 74}, "states_at_the_fermi_level_per_eV_per_atom_of_its_element": {"Ca 3d": 0.35, "Cu 3d": 0.082, "Au 5d": 0.041}}, "structure": {"cell": {"a": 4.537, "c": 25.484}, "sites": [["Ca", "3a", 0, 0, 0], ["Mg", "6c", 0, 0, 0.2383], ["Cu", "3b", 0, 0, 0.5], ["Au", "6c", 0, 0, 0.1296], ["Au", "6c", 0, 0, 0.3981]], "relaxed_in": "r²SCAN", "starting_structure": "a calculated one from the Alexandria database"}, "ground_state": {"method": "r²SCAN", "program": "our DFT code", "energy_above_hull_meV_per_atom": 89, "magnetic_order": "none"}, "notes_on_the_results": {"notes": ["Within 1.5 eV of the Fermi level the density of states, per eV and atom and averaged over about 0.1 eV, is highest (0.38) at −1.35 eV. Within 1.5 eV of the Fermi level it is lowest (0.29) at −0.10 eV.", "The rest of the states lies in shells that aren't named, such as most elements' outer s, or in no orbital, as between the atoms. At the Fermi level it is so large that the named shells are a poor description. Most metals' empty p shells aren't projected on, so their neighbours' counts and shares take in part of that weight."]}, "run_times": {"this_property": ["Our DFT code, r²SCAN single point with density of states, 2 runs (8 atoms, 9×9×9 k-mesh, 17×17×17 k-mesh for the density of states): 26 to 29 s each on 16 vCPUs (AMD EPYC).", "Of these, the runs added for the analysis of the shells (methods run: r²SCAN) used 7.7 vCPU-minutes.", "Of these, the runs added for the analysis of the Fermi level (methods run: r²SCAN) used 6.9 vCPU-minutes.", "A calculation may also rest on runs that weren't added for it."]}}